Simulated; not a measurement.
{"formula": "Ni3CoSe2S2", "space_group": "Cmm2", "property": "electric field gradients and quadrupole couplings", "method": {"name": "r²SCAN", "program": "our DFT code", "known_error": "In our tests on 74 crystals, none a known magnet or with a U, 83 quadrupole couplings lay typically 10% from the measured ones, but small ones can be far off, and in four salts with nearly degenerate d orbitals Fe's Mössbauer splittings were mostly 1.6 to 3 times too large."}, "notes": ["The gradients are for atoms at rest. Vzz is the tensor's principal value of largest size. A coupling is the size of eQVzz/h, for the isotope's tabulated quadrupole moment Q (Stone, IAEA, INDC(NDS)-0833, 2021). A site's number counts its element's sites in the structure's order.", "The gradients are those of the magnetic state, whose order, uneven filling of the orbitals or slight distortion can give a site a gradient or an asymmetry that the structure's symmetry forbids. Where it makes a site's atoms differ, the largest is given. An NQR line leaves out the hyperfine field of that order, which would split it.", "The remaining notes are on the crystal's structure and ground state.", "Without a U, r²SCAN can turn an insulating sulfide or selenide with moments into a metal, as r²SCAN did GaV₄S₈ in our tests, though most such metals had no gap in HSE06 either.", "r²SCAN can give a metal moments that are too large, or that the real one lacks, and can choose the wrong order."], "caution": "Some of these results are doubtful; see the notes after them.", "structure": {"cell": {"a": 7.265, "b": 7.434, "c": 5.187}, "sites": [["Ni", "2a", 0, 0, 0], ["Ni", "4c", 0.25, 0.25, 0.4758], ["Co", "2a", 0, 0, 0.4922], ["Se", "4d", 0.2632, 0, 0.746], ["S", "4e", 0, 0.2379, 0.2459]], "relaxed_in": "r²SCAN", "starting_structure": "a calculated one from the Open Quantum Materials Database"}, "values": {"sites": {"Ni1": {"Vzz_1e21_V_per_m2": 0.82, "asymmetry": 0.0, "isotope": "61Ni", "quadrupole_coupling_size_MHz": 3.22, "highest_NQR_line_MHz": 1.61}, "Ni2": {"Vzz_1e21_V_per_m2": -0.35, "asymmetry": 0.58, "isotope": "61Ni", "quadrupole_coupling_size_MHz": 1.39, "highest_NQR_line_MHz": 0.731}, "Co": {"Vzz_1e21_V_per_m2": -0.14, "asymmetry": 0.8, "Vzz_axis": "along c", "isotope": "59Co", "quadrupole_coupling_size_MHz": 1.43, "highest_NQR_line_MHz": 0.285}, "Se": {"Vzz_1e21_V_per_m2": 4.76, "asymmetry": 0.02}, "S": {"Vzz_1e21_V_per_m2": 1.88, "asymmetry": 0.1, "isotope": "33S", "quadrupole_coupling_size_MHz": 3.15, "highest_NQR_line_MHz": 1.58}}}, "ground_state": {"method": "r²SCAN", "program": "our DFT code", "energy_above_hull_meV_per_atom": 67, "magnetic_order": "ferromagnetic"}, "notes_on_the_results": {"notes": ["At Co, a coarser mesh of k-points changes the gradient by 10%.", "By Löwdin's projections, Co's d orbitals hold 7.78 electrons, and dxy + dx²−y² − (dxz + dyz)/2 − dz² is 0.00, with z along the axis of Vzz. These counts move charge from anions to cations, so they compare only between sites with like neighbours, and to about 0.03 electron. A positive imbalance makes Vzz more positive, but uneven p orbitals, which aren't counted, often outweigh it.", "The gradient at Ni1 and Ni2 is less sure than the known error says. In our repeats of gradients over 0.3 × 10²¹ V/m² that passed our other checks, our DFT code's and VASP's sizes differed by over a quarter at 17 of 48 sites of Ni and 12 of 44 of Ir, against 4% of all others.", "At Ni1, Ni2, Se and S, a coarser mesh of k-points may change the gradient by up to a quarter, or by 0.04 × 10²¹ V/m² where it is small.", "Where the asymmetry is near 1, Vzz's sign and axis say little."]}, "run_times": {"this_property": ["Our DFT code, r²SCAN single point with electric field gradients, 2 runs (8 atoms, spin-polarised): 1.9 min (1,296 k-points) and 3.9 min (2,816 k-points) on 16 vCPUs (AMD EPYC).", "Our DFT code, r²SCAN single point (8 atoms, 800 k-points, spin-polarised): 87 s on 16 vCPUs (AMD EPYC).", "Together these used 1.9 vCPU-hours."]}}